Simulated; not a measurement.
{"formula": "SrCo4Ge6", "space_group": "I-42m", "property": "plasma frequency and Fermi velocity", "method": {"name": "r²SCAN", "program": "The DFT code and BoltzTraP2 26.3.1", "known_error": "In our tests on 28 metals, its plasma frequencies missed the measured ones by 13% in the median and were mostly too high, most of all in the magnets Fe and FeSn, at 1.7 and 2.6 times the measured."}, "notes": ["BoltzTraP2 interpolated the bands from 126 irreducible k-points. The sums over the Fermi surface are at 300 K, without spin–orbit coupling. The plasma frequency is Drude's, unscreened. All electrons are taken to have one mean free path λ, which isn't calculated. Correlations that make electrons heavier are left out.", "The remaining notes are on the crystal's structure and ground state.", "r²SCAN puts the magnetic metals Cr, Fe and Co too low in energy beside many of their compounds, so one that has been made can seem unstable, most of all where that element is among its competing phases."], "values": {"plasma_frequency_eV": 2.49, "rms_fermi_velocity_1e5_m_per_s": 3.07, "resistivity_times_mean_free_path_1e-16_ohm_m2": 27.1, "lowest_plasma_frequency_eV": 1.51, "highest_plasma_frequency_eV": 2.86, "resistivity_times_mean_free_path_along_best_axis_1e-16_ohm_m2": 21.2, "resistivity_times_mean_free_path_along_worst_axis_1e-16_ohm_m2": 61.3}, "structure": {"cell": {"a": 6.316, "c": 8.53}, "sites": [["Sr", "2a", 0, 0, 0], ["Co", "8i", 0.1666, 0.1666, 0.4119], ["Ge", "4c", 0, 0.5, 0], ["Ge", "8i", 0.1822, 0.1822, 0.6948]], "relaxed_in": "r²SCAN", "starting_structure": "a calculated one from the Open Quantum Materials Database"}, "ground_state": {"method": "r²SCAN", "program": "dft", "energy_above_hull_meV_per_atom": 55, "magnetic_order": "none"}, "notes_on_the_results": {"notes": ["The plasma frequency is 2.86 eV in the ab plane and 1.51 along c, with a root mean square of 2.49. On their own k-mesh, these sums have 0.39 states per eV and atom at the Fermi level.", "The resistivity times λ is 21.2 × 10⁻¹⁶ Ω m² in the ab plane and 61.3 along c, with a harmonic mean of 27.1."]}, "run_times": {"this_property": ["r²SCAN single point with band energies (11 atoms, 7×7×7 k-mesh, bands at 50 k-points): 38 s on 4 vCPUs (AMD EPYC).", "r²SCAN single point with band energies, 2 runs (11 atoms, 7×7×7 k-mesh): 12 s (bands at 126 k-points) and 34 s (bands at 320 k-points) on 16 vCPUs (AMD EPYC).", "BoltzTraP2, band interpolation and Boltzmann transport, 2 runs (11 atoms, 4 bands): 3 s (50 irreducible k-points) and 3 s (126 irreducible k-points) on 4 vCPUs (AMD EPYC).", "Together these used 15 vCPU-minutes."]}}